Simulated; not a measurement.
{"formula": "Zn2SiO4", "space_group": "I-42d", "property": "piezoelectric response", "method": {"name": "r²SCAN, from the Berry phases and stresses of strained cells, the Born charges and the vibrations at Γ, at 0 K", "program": "dft", "known_error": "In our tests of r²SCAN on three crystals like wurtzite, d₃₃ was 2 to 20% from the measured one, and a soft crystal's coefficients, or those whose electrons' and atoms' parts largely cancel, can be much further off."}, "notes": ["The coefficients are the independent ones of one domain, in Voigt's notation, with x along a and y in the plane of a and b. e is for a held strain, and d for a free crystal.", "The remaining notes are on the crystal's structure and ground state.", "The measured crystal that matches it was made under high pressure, and may be only metastable at normal pressure.", "A real form can lie above another if it is made at high pressure or temperature. DFT can also misrank two forms, as r²SCAN puts rutile above anatase, and hcp Co above bcc.", "The gap in r²SCAN is typically 20 to 30% too narrow, by our tests."], "caution": "The crystal's structure or ground state is in some doubt; see the notes after the results.", "structure": {"cell": {"a": 7.013, "c": 6.442}, "sites": [["Zn", "8d", 0.3438, 0.25, 0.125], ["Si", "4a", 0, 0, 0], ["O", "16e", 0.0151, 0.693, 0.3921]], "relaxed_in": "r²SCAN", "starting_structure": "a measured one from the Crystallography Open Database"}, "values": {"largest_longitudinal_e_C_per_m2": 0.19, "largest_longitudinal_d_pC_per_N": 2.0, "largest_shear_d_pC_per_N": 12.2, "size_of_hydrostatic_d_pC_per_N": 0.0, "largest_longitudinal_g_mV_m_per_N": 24.6, "largest_thickness_coupling_k2_percent": 0.2, "largest_shear_thickness_coupling_k2_percent": 1.7, "largest_clamped_film_e31f_C_per_m2": 0.62, "largest_harvesting_figure_GPa": 5.0, "e_C_per_m2": {"e14": -0.06, "e36": 0.62}, "d_pC_per_N": {"d14": -0.9, "d36": 12.2}, "elastic_constants_GPa": {"C11": 186, "C12": 131, "C13": 131, "C33": 193, "C44": 71.7, "C66": 51.3}}, "ground_state": {"method": "r²SCAN", "program": "dft", "energy_above_hull_meV_per_atom": 15, "magnetic_order": "none"}, "notes_on_the_results": {"notes": ["The longitudinal e is largest in size along (x, y, z) = (0.58, 0.58, 0.58), at +0.19 C/m². Of that, −0.20 comes from the electrons with the atoms held, and +0.39 from the atoms' shifts, to which the vibration at 120 cm⁻¹ (76% Zn and 17% O, by kinetic energy) gives +0.35.", "A plate's most nearly longitudinal thickness vibration has a coupling k² of up to 0.2%, with the plate's normal along (x, y, z) = (0.55, 0.55, 0.62). Along it, the static permittivity with the cell held is 8.9, and the stiffness against stretching is 238 GPa. A shear thickness vibration's k² is up to 1.7%, with the normal along (x, y, z) = (0.47, 0.47, 0.74).", "In a film that its substrate holds in the plane, the transverse coefficient e₃₁,f, which is the charge on its faces for a stretch in the plane, is up to 0.62 C/m² in size, with the film's normal along c. The harvesting figure e₃₁,f²/ε is up to 5.0 GPa, with the normal along c, where the film's relative permittivity is 8.9.", "In size, the largest longitudinal d is 2.0 pC/N, along (x, y, z) = (0.58, 0.58, 0.58). The largest voltage coefficient g of a plate with electrodes on its faces, which is d over the free crystal's permittivity, both along its normal, is 24.6 mV m/N, along (x, y, z) = (0.58, 0.58, 0.57). The largest shear coefficient of any cut is 12.2 pC/N in size, with the field along c, and the shear in the plane normal to the field. The crystal isn't polar, so an equal pressure on all sides gives no polarisation.", "The remaining notes are on the crystal's structure and ground state.", "The crystal lies 15 meV per atom above another structure of this formula, a measured one (COD 9007627) in space group R-3."]}, "run_times": {"this_property": ["r²SCAN DFPT Γ-point phonons, permittivity and Born charges with their ground state (14 atoms, 4×4×4 k-mesh, 4×4×4 k-mesh for the field's response in a reduced basis): 22 min on 4 vCPUs (AMD EPYC 7R43).", "r²SCAN single point with Berry-phase polarisation, 5 runs (14 atoms, 5×5×5 k-mesh): 16 to 27 s each on 4 vCPUs (AMD EPYC), summing to 1.9 min.", "Together these used 96 vCPU-minutes."]}}